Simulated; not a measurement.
{"series": "H replaced by Br, on Si(100)-(2×1), with one H on each dimer atom", "what_changes": "the coverage", "about": "These values are gathered from the members' own records, and the series may have further members that aren't given here. A pair of members is compared in the methods that have both. The methods disagree on it if two put it in opposite orders, each by more than any stated margin, and it's otherwise too close to tell if one is within that margin. Signs are counted likewise. A percentage is null where the mean size is within the margin. Agreement between methods doesn't show that they're right.", "quantities": [{"quantity": "the mean energy of H(surface) + HBr(g) → Br(surface) + H₂(g), in eV", "methods_and_checks": ["r²SCAN+rVV10, on the lowest structures that a search on learned potentials and DFT's relaxations found. A mean or a change counts from the starting surface. RPBE, rev-vdW-DF2 and HSE06 are single points on the r²SCAN+rVV10 structures and lattice, and of those only rev-vdW-DF2 has dispersion. The cell keeps the untreated lattice, so a modified layer can be strained. Energies have no zero-point, thermal or spin–orbit terms, and none is a barrier. Against measurements, r²SCAN+rVV10 overbound atoms on metals by a mean 12% of their bonds (28% for halogens), where RPBE erred by 5%, and its shifts of levels were off by 38%. Both missed our marks. No binding energy was checked on a semiconductor."], "members": [{"member": "0.8 per nm², or 1/8 for each (1×1) cell of the unreconstructed face", "note": "The added atoms lie on the surface, and break none of its back bonds.", "r²SCAN+rVV10": -0.92, "RPBE": -0.69, "rev-vdW-DF2": -0.92, "HSE06": -0.72}, {"member": "1.7 per nm², or 1/4 for each (1×1) cell of the unreconstructed face", "note": "The added atoms lie on the surface, and break none of its back bonds.", "r²SCAN+rVV10": -0.92, "RPBE": -0.69, "rev-vdW-DF2": -0.92, "HSE06": -0.72}, {"member": "3.4 per nm², or 1/2 for each (1×1) cell of the unreconstructed face", "note": "The added atoms lie on the surface, and break none of its back bonds.", "r²SCAN+rVV10": -0.91, "RPBE": -0.68, "rev-vdW-DF2": -0.91, "HSE06": -0.7}, {"member": "5.1 per nm², or 3/4 for each (1×1) cell of the unreconstructed face", "note": "The added atoms lie on the surface, and break none of its back bonds.", "r²SCAN+rVV10": -0.89, "RPBE": -0.61, "rev-vdW-DF2": -0.88, "HSE06": -0.66}, {"member": "6.8 per nm², or 1 for each (1×1) cell of the unreconstructed face", "note": "The added atoms lie on the surface, and break none of its back bonds.", "r²SCAN+rVV10": -0.86, "RPBE": -0.56, "rev-vdW-DF2": -0.85, "HSE06": -0.62}], "agreement": {"margin": 0.03, "all methods": {"on_each_member's_sign": {"agree": 5, "disagree": 0}, "on_each_pair's_order": {"agree": 3, "disagree": 0, "too_close_to_tell": 7}}, "RPBE against r²SCAN+rVV10": {"on_each_member's_sign": {"agree": 5, "disagree": 0}, "on_each_pair's_order": {"agree": 3, "disagree": 0, "too_close_to_tell": 7}, "mean_difference": 0.254, "mean_absolute_difference_as_percent_of_the_mean_size": 28.2, "mean_absolute_difference_in_changes_between_members_as_percent_of_their_mean_size": 126.7}, "rev-vdW-DF2 against r²SCAN+rVV10": {"on_each_member's_sign": {"agree": 5, "disagree": 0}, "on_each_pair's_order": {"agree": 3, "disagree": 0, "too_close_to_tell": 7}, "mean_difference": 0.004, "mean_absolute_difference_as_percent_of_the_mean_size": 0.4, "mean_absolute_difference_in_changes_between_members_as_percent_of_their_mean_size": 20.0}, "HSE06 against r²SCAN+rVV10": {"on_each_member's_sign": {"agree": 5, "disagree": 0}, "on_each_pair's_order": {"agree": 3, "disagree": 0, "too_close_to_tell": 7}, "mean_difference": 0.216, "mean_absolute_difference_as_percent_of_the_mean_size": 24.0, "mean_absolute_difference_in_changes_between_members_as_percent_of_their_mean_size": 73.3}}}, {"quantity": "the rise of the vacuum level over the slab's inside, in eV", "methods_and_checks": ["r²SCAN+rVV10, on the lowest structures that a search on learned potentials and DFT's relaxations found. A mean or a change counts from the starting surface. RPBE, rev-vdW-DF2 and HSE06 are single points on the r²SCAN+rVV10 structures and lattice, and of those only rev-vdW-DF2 has dispersion. The cell keeps the untreated lattice, so a modified layer can be strained. Energies have no zero-point, thermal or spin–orbit terms, and none is a barrier. Against measurements, r²SCAN+rVV10 overbound atoms on metals by a mean 12% of their bonds (28% for halogens), where RPBE erred by 5%, and its shifts of levels were off by 38%. Both missed our marks. No binding energy was checked on a semiconductor."], "members": [{"member": "0.8 per nm², or 1/8 for each (1×1) cell of the unreconstructed face", "r²SCAN+rVV10": 0.21, "RPBE": 0.19, "rev-vdW-DF2": 0.19, "HSE06": 0.22}, {"member": "1.7 per nm², or 1/4 for each (1×1) cell of the unreconstructed face", "r²SCAN+rVV10": 0.39, "RPBE": 0.36, "rev-vdW-DF2": 0.36, "HSE06": 0.42}, {"member": "3.4 per nm², or 1/2 for each (1×1) cell of the unreconstructed face", "r²SCAN+rVV10": 0.65, "RPBE": 0.6, "rev-vdW-DF2": 0.6, "HSE06": 0.7}, {"member": "5.1 per nm², or 3/4 for each (1×1) cell of the unreconstructed face", "r²SCAN+rVV10": 0.75, "RPBE": 0.66, "rev-vdW-DF2": 0.68, "HSE06": 0.81}, {"member": "6.8 per nm², or 1 for each (1×1) cell of the unreconstructed face", "r²SCAN+rVV10": 0.84, "RPBE": 0.73, "rev-vdW-DF2": 0.76, "HSE06": 0.91}], "agreement": {"margin": 0.03, "all methods": {"on_each_member's_sign": {"agree": 5, "disagree": 0}, "on_each_pair's_order": {"agree": 10, "disagree": 0}}, "RPBE against r²SCAN+rVV10": {"on_each_member's_sign": {"agree": 5, "disagree": 0}, "on_each_pair's_order": {"agree": 10, "disagree": 0}, "mean_difference": -0.06, "mean_absolute_difference_as_percent_of_the_mean_size": 10.6, "mean_absolute_difference_in_changes_between_members_as_percent_of_their_mean_size": 14.8}, "rev-vdW-DF2 against r²SCAN+rVV10": {"on_each_member's_sign": {"agree": 5, "disagree": 0}, "on_each_pair's_order": {"agree": 10, "disagree": 0}, "mean_difference": -0.05, "mean_absolute_difference_as_percent_of_the_mean_size": 8.8, "mean_absolute_difference_in_changes_between_members_as_percent_of_their_mean_size": 9.9}, "HSE06 against r²SCAN+rVV10": {"on_each_member's_sign": {"agree": 5, "disagree": 0}, "on_each_pair's_order": {"agree": 10, "disagree": 0}, "mean_difference": 0.044, "mean_absolute_difference_as_percent_of_the_mean_size": 7.7, "mean_absolute_difference_in_changes_between_members_as_percent_of_their_mean_size": 9.3}}}, {"quantity": "the energy to take off SiBr(g), in eV", "methods_and_checks": ["r²SCAN+rVV10. Each value is one local removal from the lowest structure that a search found, with ligands from within 5 Å. What stays behind was only relaxed, so a value is an upper bound, and can jump by several eV between members with the atom that was within reach and how well its hole heals. All the methods share those structures, so their agreement doesn't make such a jump a trend in etching. None has been checked against a measurement. RPBE, rev-vdW-DF2 and HSE06 are single points on the r²SCAN+rVV10 structures and lattice, and of those only rev-vdW-DF2 has dispersion. The cell keeps the untreated lattice, so a modified layer can be strained. Energies have no zero-point, thermal or spin–orbit terms, and none is a barrier."], "members": [{"member": "0.8 per nm², or 1/8 for each (1×1) cell of the unreconstructed face", "note": "Bonds cut: 3 Si–Si. It had 1 of its 1 ligand already. With the rest in its lowest known form it would be 6.17 eV in r²SCAN+rVV10.", "r²SCAN+rVV10": 6.33, "RPBE": 5.29, "rev-vdW-DF2": 5.89, "HSE06": 6.18}, {"member": "1.7 per nm², or 1/4 for each (1×1) cell of the unreconstructed face", "note": "Bonds cut: 3 Si–Si. It had 1 of its 1 ligand already.", "r²SCAN+rVV10": 6.35, "RPBE": 5.31, "rev-vdW-DF2": 5.92, "HSE06": 6.19}, {"member": "3.4 per nm², or 1/2 for each (1×1) cell of the unreconstructed face", "note": "Bonds cut: 3 Si–Si. It had 1 of its 1 ligand already.", "r²SCAN+rVV10": 6.36, "RPBE": 5.29, "rev-vdW-DF2": 5.92, "HSE06": 6.17}, {"member": "5.1 per nm², or 3/4 for each (1×1) cell of the unreconstructed face", "note": "Bonds cut: 3 Si–Si, 1 Si–H and 1 Si–Br. It had none of its 1 ligand, and took 1 from other atoms.", "r²SCAN+rVV10": 6.14, "RPBE": 4.94, "rev-vdW-DF2": 5.67, "HSE06": 5.92}, {"member": "6.8 per nm², or 1 for each (1×1) cell of the unreconstructed face", "note": "Bonds cut: 3 Si–Si. It had 1 of its 1 ligand already.", "r²SCAN+rVV10": 6.14, "RPBE": 4.77, "rev-vdW-DF2": 5.68, "HSE06": 5.77}], "agreement": {"margin": 0.03, "all methods": {"on_each_member's_sign": {"agree": 5, "disagree": 0}, "on_each_pair's_order": {"agree": 6, "disagree": 0, "too_close_to_tell": 4}}, "RPBE against r²SCAN+rVV10": {"on_each_member's_sign": {"agree": 5, "disagree": 0}, "on_each_pair's_order": {"agree": 6, "disagree": 0, "too_close_to_tell": 4}, "mean_difference": -1.14, "mean_absolute_difference_as_percent_of_the_mean_size": 18.3, "mean_absolute_difference_in_changes_between_members_as_percent_of_their_mean_size": 126.2}, "rev-vdW-DF2 against r²SCAN+rVV10": {"on_each_member's_sign": {"agree": 5, "disagree": 0}, "on_each_pair's_order": {"agree": 6, "disagree": 0, "too_close_to_tell": 4}, "mean_difference": -0.448, "mean_absolute_difference_as_percent_of_the_mean_size": 7.2, "mean_absolute_difference_in_changes_between_members_as_percent_of_their_mean_size": 15.4}, "HSE06 against r²SCAN+rVV10": {"on_each_member's_sign": {"agree": 5, "disagree": 0}, "on_each_pair's_order": {"agree": 6, "disagree": 0, "too_close_to_tell": 4}, "mean_difference": -0.218, "mean_absolute_difference_as_percent_of_the_mean_size": 3.5, "mean_absolute_difference_in_changes_between_members_as_percent_of_their_mean_size": 76.9}}}, {"quantity": "the energy to take off SiBr₂(g), in eV", "methods_and_checks": ["r²SCAN+rVV10. Each value is one local removal from the lowest structure that a search found, with ligands from within 5 Å. What stays behind was only relaxed, so a value is an upper bound, and can jump by several eV between members with the atom that was within reach and how well its hole heals. All the methods share those structures, so their agreement doesn't make such a jump a trend in etching. None has been checked against a measurement. RPBE, rev-vdW-DF2 and HSE06 are single points on the r²SCAN+rVV10 structures and lattice, and of those only rev-vdW-DF2 has dispersion. The cell keeps the untreated lattice, so a modified layer can be strained. Energies have no zero-point, thermal or spin–orbit terms, and none is a barrier."], "members": [{"member": "1.7 per nm², or 1/4 for each (1×1) cell of the unreconstructed face", "note": "Bonds cut: 3 Si–Si, 1 Si–H and 2 Si–Br. It had none of its 2 ligands, and took 2 from other atoms.", "r²SCAN+rVV10": 5.93, "RPBE": 4.78, "rev-vdW-DF2": 5.45, "HSE06": 5.76}, {"member": "3.4 per nm², or 1/2 for each (1×1) cell of the unreconstructed face", "note": "Bonds cut: 3 Si–Si, 1 Si–H and 2 Si–Br. It had none of its 2 ligands, and took 2 from other atoms.", "r²SCAN+rVV10": 6.11, "RPBE": 4.72, "rev-vdW-DF2": 5.43, "HSE06": 5.7}, {"member": "5.1 per nm², or 3/4 for each (1×1) cell of the unreconstructed face", "note": "Bonds cut: 3 Si–Si and 1 Si–Br. It had 1 of its 2 ligands, and took 1 from other atoms.", "r²SCAN+rVV10": 5.74, "RPBE": 4.03, "rev-vdW-DF2": 4.97, "HSE06": 5.25}, {"member": "6.8 per nm², or 1 for each (1×1) cell of the unreconstructed face", "note": "Bonds cut: 3 Si–Si and 1 Si–Br. It had 1 of its 2 ligands, and took 1 from other atoms. With the rest in its lowest known form it would be 5.49 eV in r²SCAN+rVV10.", "r²SCAN+rVV10": 5.6, "RPBE": 3.72, "rev-vdW-DF2": 4.81, "HSE06": 5.05}], "agreement": {"margin": 0.03, "all methods": {"on_each_member's_sign": {"agree": 4, "disagree": 0}, "on_each_pair's_order": {"agree": 5, "disagree": 1}}, "RPBE against r²SCAN+rVV10": {"on_each_member's_sign": {"agree": 4, "disagree": 0}, "on_each_pair's_order": {"agree": 5, "disagree": 1}, "mean_difference": -1.53, "mean_absolute_difference_as_percent_of_the_mean_size": 26.2, "mean_absolute_difference_in_changes_between_members_as_percent_of_their_mean_size": 145.9}, "rev-vdW-DF2 against r²SCAN+rVV10": {"on_each_member's_sign": {"agree": 4, "disagree": 0}, "on_each_pair's_order": {"agree": 5, "disagree": 0, "too_close_to_tell": 1}, "mean_difference": -0.68, "mean_absolute_difference_as_percent_of_the_mean_size": 11.6, "mean_absolute_difference_in_changes_between_members_as_percent_of_their_mean_size": 59.3}, "HSE06 against r²SCAN+rVV10": {"on_each_member's_sign": {"agree": 4, "disagree": 0}, "on_each_pair's_order": {"agree": 5, "disagree": 1}, "mean_difference": -0.405, "mean_absolute_difference_as_percent_of_the_mean_size": 6.9, "mean_absolute_difference_in_changes_between_members_as_percent_of_their_mean_size": 70.9}}}, {"quantity": "the energy to take off SiBr₄(g), in eV", "methods_and_checks": ["r²SCAN+rVV10. Each value is one local removal from the lowest structure that a search found, with ligands from within 5 Å. What stays behind was only relaxed, so a value is an upper bound, and can jump by several eV between members with the atom that was within reach and how well its hole heals. All the methods share those structures, so their agreement doesn't make such a jump a trend in etching. None has been checked against a measurement. RPBE, rev-vdW-DF2 and HSE06 are single points on the r²SCAN+rVV10 structures and lattice, and of those only rev-vdW-DF2 has dispersion. The cell keeps the untreated lattice, so a modified layer can be strained. Energies have no zero-point, thermal or spin–orbit terms, and none is a barrier."], "members": [{"member": "3.4 per nm², or 1/2 for each (1×1) cell of the unreconstructed face", "note": "Bonds cut: 3 Si–Si, 1 Si–H and 4 Si–Br. It had none of its 4 ligands, and took 4 from other atoms. With the rest in its lowest known form it would be 6.51 eV in r²SCAN+rVV10.", "r²SCAN+rVV10": 7.03, "RPBE": 5.71, "rev-vdW-DF2": 6.72, "HSE06": 6.64}, {"member": "5.1 per nm², or 3/4 for each (1×1) cell of the unreconstructed face", "note": "Bonds cut: 3 Si–Si and 3 Si–Br. It had 1 of its 4 ligands, and took 3 from other atoms.", "r²SCAN+rVV10": 6.41, "RPBE": 4.6, "rev-vdW-DF2": 5.84, "HSE06": 5.8}, {"member": "6.8 per nm², or 1 for each (1×1) cell of the unreconstructed face", "note": "Bonds cut: 3 Si–Si and 3 Si–Br. It had 1 of its 4 ligands, and took 3 from other atoms.", "r²SCAN+rVV10": 6.25, "RPBE": 4.17, "rev-vdW-DF2": 5.65, "HSE06": 5.53}], "agreement": {"margin": 0.03, "all methods": {"on_each_member's_sign": {"agree": 3, "disagree": 0}, "on_each_pair's_order": {"agree": 3, "disagree": 0}}, "RPBE against r²SCAN+rVV10": {"on_each_member's_sign": {"agree": 3, "disagree": 0}, "on_each_pair's_order": {"agree": 3, "disagree": 0}, "mean_difference": -1.74, "mean_absolute_difference_as_percent_of_the_mean_size": 26.5, "mean_absolute_difference_in_changes_between_members_as_percent_of_their_mean_size": 97.4}, "rev-vdW-DF2 against r²SCAN+rVV10": {"on_each_member's_sign": {"agree": 3, "disagree": 0}, "on_each_pair's_order": {"agree": 3, "disagree": 0}, "mean_difference": -0.493, "mean_absolute_difference_as_percent_of_the_mean_size": 7.5, "mean_absolute_difference_in_changes_between_members_as_percent_of_their_mean_size": 37.2}, "HSE06 against r²SCAN+rVV10": {"on_each_member's_sign": {"agree": 3, "disagree": 0}, "on_each_pair's_order": {"agree": 3, "disagree": 0}, "mean_difference": -0.573, "mean_absolute_difference_as_percent_of_the_mean_size": 8.7, "mean_absolute_difference_in_changes_between_members_as_percent_of_their_mean_size": 42.3}}}]}